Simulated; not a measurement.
{"formula": "La2RhPd3Sb4", "space_group": "P-4m2", "property": "optical response and colour of a metal", "method": {"name": "r²SCAN", "program": "dft", "known_error": "In our tests on 21 metals, its reflectance near 633 nm missed the measured one by 4 percentage points in the median, but by 19 to 28 in copper, TiN and AuAl₂, and in an earlier test by 38 in VN."}, "notes": ["The spectrum is that of independent particles, without local fields or spin–orbit coupling. The free electrons' damping isn't calculated, but taken as 0.1 eV. The transitions between bands are smeared by 0.1 eV, and their lifetimes, which would smooth peaks and dips, are left out.", "A reflectance is a flat surface's at normal incidence, and the colour is that of its mirror reflection in daylight. They and ε are means over polarisations. The film is free-standing and has that mean ε, and the sunlight is AM1.5G. The sphere is far smaller than the wavelength, and a value for a range is a mean over photon energy.", "r²SCAN misplaces the f levels of La, so the transitions from or to them are unreliable.", "The lowest plasmon is taken as the first energy at which ε₁ rises through zero with an ε₂ under 2, or under 5 if that zero is sharp. The strongest peak of energy loss can lie far higher. Over 8 eV ε₁ often grazes zero, so the plasmon can be many eV wide, and another zero could have counted. Its energy hasn't been tested against measurement."], "structure": {"cell": {"a": 4.646, "c": 10.529}, "sites": [["La", "2g", 0, 0.5, 0.2397], ["Rh", "1a", 0, 0, 0], ["Pd", "1b", 0.5, 0.5, 0], ["Pd", "2g", 0, 0.5, 0.6277], ["Sb", "1c", 0.5, 0.5, 0.5], ["Sb", "1d", 0, 0, 0.5], ["Sb", "2g", 0, 0.5, 0.8754]], "relaxed_in": "r²SCAN", "starting_structure": "a calculated one from the Alexandria database"}, "values": {"unscreened_plasma_energy_of_free_electrons_eV": 3.66, "least_unscreened_plasma_energy_over_polarisations_eV": 2.82, "polarisation_of_plasmon_and_onset": "across c", "lowest_plasmon_eV": 14.16, "interband_onset_eV": null, "reflectance_percent": {"450 nm": 42, "550 nm": 48, "633 nm": 50, "650 nm": 49}, "permittivity_at_633_nm": {"ε1": 0.77, "ε2": 17}, "interband_ε2": {"0.5 eV": 58, "0.75 eV": 45, "1 eV": 26, "1.25 eV": 18, "1.5 eV": 15, "2 eV": 16, "3 eV": 11, "5 eV": 8.9}, "colour_CIELAB": {"L*": 75, "a*": -1, "b*": 6, "C*": 6}, "sunlight_absorbed_by_an_opaque_piece_percent": 45, "daylight_through_a_10_nm_film_percent": 31, "width_of_hyperbolic_range_eV": 0.0, "absorption_of_a_small_sphere_in_water_um2_per_um3": {"400 to 700 nm": 19, "700 to 1350 nm": 7.6}, "mean_interband_ε2_from_800_to_2500_nm": 31}, "ground_state": {"method": "r²SCAN", "program": "dft", "energy_above_hull_meV_per_atom": 46, "magnetic_order": "none"}, "notes_on_the_results": {"notes": ["The free electrons' plasma energy is 3.66 eV (4.0 across c and 2.8 along c). The plasmon is given for light polarised across c, where the crystal conducts best. That polarisation's ε₁ first rises through zero at 1.74 eV, but with an ε₂ of 15 that is too damped to count as a plasmon. The lowest zero that is sharp, or has little loss, is the plasmon at 14.16 eV.", "For light polarised across c, the ε₂ of the transitions between bands is already over 1 at 0.3 eV, the lowest energy that is looked at, so no onset is given. A clear window, in which it stays under 1 just above the plasmon, is looked for only where the plasmon lies under 5 eV.", "At 633 nm, by axis, ε is −0.35 + 18i across c and 3.0 + 15i along c. Depending on the polarisation, it reflects 52% across c and 45% along c, a contrast of 7 points.", "The absorption of a small sphere of it in water has no strong, clear peak between 0.5 and 5 eV, but rises to 49 μm² per μm³ by 5 eV. The sphere's plasmon needs ε₁ near −3.5 and a small ε₂.", "From 1.95 eV to 2.76 eV, ε₁ is negative for one polarisation and positive for another, and that is the widest of several such stretches. But to count as hyperbolic it has to be larger in size than ε₂ in both, and no such range is 0.05 eV wide. Within that stretch it comes nearest at 2.12 eV, where ε is −2.4 + 15i across c and 3.2 + 14i along c."]}, "run_times": {"this_property": ["r²SCAN single point with independent-particle optics (10 atoms, 256 k-points, 128-point k-mesh for the optics, 187 bands, k·p interpolation between the k-points): 2.9 min on 4 vCPUs (AMD EPYC)."]}}